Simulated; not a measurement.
{"material": "amorphous Si₇₂Ba₂₈ oxide", "nominal_atomic_percent": {"Ba": 10.29, "O": 63.24, "Si": 26.47}, "how_its_cells_were_made": "The learned potential PET-MAD-S 1.6 cooled 6 melts of about 98 atoms (starting temperature 3900 to 4300 K) at 86 to 95 K/ps, with its pressure corrected to DFT's, to 45% of their starting temperature, and then to 300 K in a few ps. VASP, in r²SCAN+rVV10 without spin, then relaxed each glass's atoms and volume at 0 K. Springs kept the hot anions from pairing. So fast a quench leaves more disorder than a real glass has, and the composition may really crystallise or unmix.", "cell": "Number 6 of 6. One cell's values scatter about the glass's.", "atoms_in_the_cell": {"Ba": 11, "O": 63, "Si": 26}, "structure": {"method": "A learned potential's quench, last relaxed in r²SCAN+rVV10 by our DFT code.", "cubic_cell_side_angstrom": 11.478, "positions_angstrom": {"Ba": [[9.29, 9.19, 8.79], [11.31, 0.1, 2.82], [9.47, 5.64, 6.58], [3.33, 1.09, 0.64], [5.48, 7.12, 6.35], [9.54, 5.49, 10.65], [11.27, 1.14, 6.66], [3.14, 9.5, 9.55], [10.52, 4.1, 3.42], [6.46, 0.25, 7.29], [3.89, 8.29, 2.7]], "O": [[10.27, 6.67, 4.25], [7.64, 8.86, 3.64], [2.05, 9.97, 6.53], [7.1, 4.69, 6.18], [6.29, 2.18, 1.39], [0.61, 2.27, 1.89], [8.5, 2.03, 10.06], [2.68, 4.2, 5.47], [4.22, 2.66, 8.92], [5.2, 3.85, 4.49], [1.78, 7.78, 7.72], [1.45, 6.6, 10.03], [5.73, 9.21, 10.71], [11.07, 4.53, 0.98], [5.62, 6.61, 10.93], [0.54, 8.1, 5.52], [8.25, 6.44, 2.42], [0.05, 3.8, 5.93], [3.4, 2.09, 3.85], [6.78, 2.69, 8.3], [5.59, 5.03, 8.67], [4.32, 7.28, 8.7], [1.92, 2.74, 7.5], [0.24, 9.56, 9.55], [7.15, 2.11, 5.1], [7.37, 10.78, 9.42], [9.4, 8.6, 1.65], [7.61, 4.28, 3.66], [4.29, 2.38, 6.37], [10.8, 6.76, 8.51], [8.05, 11.05, 5.21], [2.83, 11.15, 2.73], [7.98, 8.62, 6.32], [1.42, 5.28, 7.68], [4.67, 9.81, 7.15], [3.9, 11.34, 5.14], [4.17, 3.78, 1.01], [1.85, 3.44, 11.35], [1.49, 0.06, 10.84], [11.38, 9.93, 0.72], [3.21, 0.46, 7.69], [8.94, 1.49, 7.51], [9.68, 1.54, 4.34], [0.03, 7.27, 0.6], [7.57, 0.58, 2.96], [8.01, 7.65, 10.43], [8.96, 1.39, 0.98], [10.92, 2.46, 10.93], [5.8, 6.43, 3.47], [3.18, 7.87, 5.28], [6.05, 3.48, 10.67], [6.59, 4.82, 1.37], [4.89, 0.1, 10.26], [10.23, 11.48, 10.51], [2.51, 8.32, 0.41], [2.31, 5.81, 0.95], [9.98, 9.39, 4.65], [6.76, 8.2, 1.28], [6.87, 11.23, 0.55], [1.37, 0.68, 4.75], [9.11, 4.06, 8.54], [3.64, 5.09, 10.28], [0.23, 8.56, 2.92]], "Si": [[2.82, 0.54, 4.08], [1.61, 7.06, 0.11], [8.38, 9.43, 5.0], [1.47, 4.08, 6.6], [6.92, 5.54, 2.81], [0.92, 6.63, 8.49], [6.61, 7.9, 11.14], [0.37, 3.18, 0.61], [6.77, 3.72, 4.98], [5.79, 3.59, 0.76], [8.01, 8.04, 2.29], [10.96, 8.08, 4.32], [3.85, 3.15, 4.99], [4.76, 6.11, 9.63], [8.44, 2.62, 8.52], [8.18, 1.02, 4.4], [7.42, 0.98, 1.41], [3.5, 10.71, 6.57], [5.64, 3.47, 9.11], [3.39, 2.06, 7.68], [1.97, 8.36, 6.2], [11.0, 8.55, 1.44], [0.2, 10.64, 10.7], [2.99, 4.56, 0.16], [6.24, 10.78, 10.55], [9.67, 1.44, 10.96]]}}, "density": {"method": "The volume that VASP's r²SCAN+rVV10 gave after the learned potential's quench.", "known_error": "It was 4% from the measured density (root mean square) in 45 oxide glasses and dense films.", "g_per_cm3": 3.57}, "thermal_conductivity": {"method": "Calculated by the harmonic theory of Allen and Feldman, in r²SCAN+rVV10 without spin, by our plane-wave PAW DFT code. That relaxed the cell's atoms again at its volume, to 0.003 eV/Å, and found its force constants by perturbation theory, at 500 eV and Γ. They were interpolated to 4×4×4 wavevectors, with the long-ranged forces of the Born charges. A mode's diffusivity sums its couplings to the others by the heat flux, and we gave that sum's delta function a Gaussian's standard deviation of 1.3 meV, which is four spacings of the lower half of the modes. The modes have Bose–Einstein statistics, and the structure is frozen at every temperature. Anharmonicity, the long free paths of sound waves, any electrons' heat and a film's interfaces are left out.", "known_error": "It usually reads low, and it failed its check on films. For about 55 bulk oxide glasses at room temperature, it gave a median 0.8 of the measured value, and 0.65 to 1.1 for eight in ten. About a quarter of those were measured as diffusivities, which we multiplied by our own heat capacities. For 19 oxide and nitride films the median was 0.8 too, but that range was 0.5 to 1.6, and it predicted the changes between one laboratory's films no better than assuming none. In–Zn and In–Ga–Zn oxides read 0.45 to 0.75, and no oxide of Hf or Zr could be checked. Other temperatures are nearly unchecked, and the cold values can be much lower still, as Si₃N₄'s was at 100 K.", "at_300_k_w_per_m_k": 0.643, "along_x_y_and_z_at_300_k_w_per_m_k": [0.628, 0.754, 0.546], "by_temperature_w_per_m_k": {"100 K": 0.35, "150 K": 0.46, "200 K": 0.539, "250 K": 0.597, "300 K": 0.643, "400 K": 0.706, "500 K": 0.746, "600 K": 0.773}}, "dielectric_response": {"method": "Perturbation theory in r²SCAN+rVV10 by our DFT code, on a shifted 2×2×2 mesh, with the ions' part from the harmonic modes at Γ. One soft mode can dominate that part in a cell.", "known_error": "These weren't themselves checked against measurements. In 356 oxide cells both constants were a median 2% above those of a method in VASP, whose static constant erred by about 25% against measured oxides. That one was 1.6 to 1.8 times too high for five of nine films with much La or Zr, and only 0.4 to 0.6 of the four highest measured constants, those of Nb₂O₅, SrTa₂O₆, LaLuO₃ and a bismuth borate.", "electronic_dielectric_constant": 2.61, "static_dielectric_constant": 8.95, "mean_born_charges_e": {"Ba": 2.61, "O": -1.77, "Si": 3.18}}, "run_times": ["r²SCAN+rVV10 relaxation, perturbation theory with a field and Allen–Feldman sums in our DFT code (100 atoms): 488 s on 16 vCPUs (AMD EPYC)."]}